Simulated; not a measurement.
{"formula": "Co5Ga3", "space_group": "Cmmm", "property": "surface energy and work function", "of": {"face": "(1 1 0)", "termination": "half a plane of CoGa, with CoGa at 1.18 Å and 2 Co at 2.33 Å beneath it as cut"}, "method": {"name": "r²SCAN on a slab", "program": "dft", "known_error": "In our r²SCAN tests on four faces of Fe and Ni, work functions were 0.25 to 1.0 eV too low, and Fe's mean surface energy matched measurement; other magnets' are untested."}, "notes": ["The slab was started in the crystal's magnetic order, and no other was tried at the face.", "The surface stress is rough: in our test on one face of a metal, it went from 0.8 to 1.9 N/m with the mesh and the thickness.", "The moments are sizes, for each element's outermost atoms, however deep those lie. Each is within a sphere whose radius is about 0.4 of its atom's shortest bond, so a change in that bond at the face changes the value by that alone.", "The cut leaves half of one plane on each side, and a face that ends in a whole plane can have very different values.", "The slab is bare and stoichiometric. A learned potential (PET-OMat) chose its cut and starting positions, from which r²SCAN relaxed it. A reconstruction may have been missed, and no other thickness was tried.", "The remaining notes are on the crystal's structure and ground state.", "r²SCAN puts the magnetic metals Cr, Fe and Co too low in energy beside many of their compounds, so one that has been made can seem unstable, most of all where that element is among its competing phases.", "r²SCAN can give a metal moments that are too large, or that the real one lacks, and can choose the wrong order."], "values": {"surface_energy_J_per_m2": 1.91, "work_function_eV": 4.59, "tensile_surface_stress_averaged_over_directions_N_per_m": 2.3, "outer_atoms_move_out_from_slab_middle_A": {"Co": -0.28, "Ga": -0.04}, "moment_within_spheres_of_topmost_atoms_μB": {"Co": 1.78}, "their_moment_within_spheres_in_the_crystal_μB": {"Co": 1.09}}, "structure": {"cell": {"a": 5.695, "b": 8.074, "c": 4.028}, "sites": [["Co", "2a", 0, 0, 0], ["Co", "4e", 0.25, 0.25, 0], ["Co", "4h", 0.2449, 0, 0.5], ["Ga", "2b", 0.5, 0, 0], ["Ga", "4j", 0, 0.2472, 0.5]], "relaxed_in": "r²SCAN", "starting_structure": "a calculated one from the Alexandria database", "slab": {"atoms": 48, "thickness_A": 14.0, "surface_cell": {"a": 4.94, "b": 8.06, "gamma": 90.0}}}, "ground_state": {"method": "r²SCAN", "program": "dft", "energy_above_hull_meV_per_atom": 4, "magnetic_order": "ferromagnetic"}, "notes_on_the_results": {"notes": ["The cut breaks 40.2 Co–Ga (2.47 to 2.85 Å), 25.1 Co–Co (2.47 to 2.91 Å) and 15.1 Ga–Ga (2.85 to 2.87 Å) bonds per nm², for the two new faces together.", "Another cut of this face gives 1.91 J/m², as the mean of its two sides."]}, "run_times": {"this_property": ["The learned potential PET-OMat, first guess at the structure, which DFT may not use (8 atoms): 8 s on 4 vCPUs (AMD EPYC).", "The learned potential PET-OMat, screening and relaxations of candidate slabs, 4 runs (at most 96 atoms): from 20 s (1 face) to 3.2 min (12 faces) on 16 vCPUs (AMD EPYC), summing to 5.1 min.", "r²SCAN relaxation in a fixed cell, 4 runs (spin-polarised, cell with vacuum): from 67 s (24 atoms, 64 k-points, 5 steps) to 3.6 min (48 atoms, 40 k-points, 6 steps) on 16 vCPUs (AMD EPYC), summing to 8.4 min.", "r²SCAN single point, 8 runs (spin-polarised): from 24 s (8 atoms, 2,057 k-points) to 3.3 min (48 atoms, 77 k-points, cell with vacuum) on 16 vCPUs (AMD EPYC), summing to 12 min.", "Together these used 6.8 vCPU-hours.", "These runs were for 4 cuts of its faces together."]}}